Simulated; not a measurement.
{"film": "amorphous Ga–Zn oxide (Ga:Zn = 2:1)", "defect": "an oxygen vacancy", "method": "Plane-wave PAW DFT in VASP 6.6.1, with the potentials In_d, Ga_d_GW, Zn, O and H, at 450 eV, in a periodic amorphous cell of about 72 metal atoms, made self-consistent at the one k-point (¼, ¼, ¼). Each run begins with a rough one in PBEsol, which in a charged cell gives a BRMIX warning, as it starts from neutral atoms. Every run is a single point at a structure that r²SCAN relaxed in our DFT code, in a cell that a learned potential had quenched. A defect's structure is a minimum from a search about one site. It needn't be the lowest there, nor its charge the stable one. The cell has one defect for about 100 O, and a uniform background cancels any charge. Its O are matched to the perfect film's by the least movement, which also names any vacant site, and a distance from the defect is from the nearest of that site and its H. The O K edge is the absorption of X-rays by one O's 1s electron, in the dipole approximation, as the mean of three polarisations. The cell is made self-consistent, without spin, with a whole 1s electron or half of one taken from that O and from the cell, in the meta-GGA r²SCAN or LAK. With that density held, the empty levels are found at four special k-points. A line's energy is its level, plus the cost in total energy of the whole hole in the same functional, plus one constant for each method, which puts crystalline ZnO's highest peak at 537.6 eV, the median of seven published spectra, which span 1.1 eV. Lines are Gaussians, 1 eV wide at half height, and there are no vibrations or excitations of a second electron. Everything is for 528 to 548 eV. The edge is where the cross-section first reaches 0.25 Mb, the mean energy is weighted by it, and a peak is a maximum that stands out by 3% of the highest. An initial-state shift is the depth of r²SCAN's 1s level with no hole, less the mean in the perfect cell. For that, the levels of the half of the atoms that lie furthest from the defect are aligned with the perfect cell's. The O is the hydroxyl's, or at a vacancy the one within 4 Å whose level the vacancy changes most, up or down. It's compared with the O at the same site of the perfect film. A film's spectrum would be the mean over all its O. The initial-state shifts aren't corrected for the charged defect's periodic images or background. In, Ga and Zn count as bonded to O within 2.65, 2.35 and 2.5 Å, and to H within 2.45, 2.2 and 2.25, and H to O within 1.3.", "film's_making": "The film is modelled by 8 cubic, periodic and stoichiometric cells of 168 atoms, with no surface and no hydrogen of their own. A learned potential cooled each from a melt, at 10 K/ps from 1,900 to 700 K, at no pressure. r²SCAN relaxed the cells to zero pressure, though a cube keeps a shear stress of about 1 GPa, and aged them: it put a vacancy (neutral, and +2) or a proton at each O, or a hydride beside each metal atom, relaxed, undid that and relaxed again, and kept any form that was over 0.04 eV lower with no O–O or metal–metal bond. A wider search can still find lower ones. A sputtered or ALD film isn't made so, and its structure may differ.", "known_errors": "At three sites in r²SCAN with a whole hole, a 3×3×3 mesh in place of the four k-points changed the cross-section by 1% on average, and moved the edge and peaks by at most 0.1 eV, though a faint peak can come or go. No larger cell was tried, and no second code has repeated a spectrum.", "lab_check": "Six measured peaks of crystalline β-Ga₂O₃, In₂O₃ and Mg(OH)₂ were compared with our nearest ones. On the scale that we had fixed beforehand, from the highest peaks of ZnO and MgO, r²SCAN's with a whole hole were 1.0 eV off on average, or 30% of the peaks' spacing, which misses our bar of 15%. That matched different peaks of MgO, so after seeing the spectra we set the scale here on ZnO alone. On it the miss is 0.5 eV (15%) with a whole hole in either functional, which is no fresh test. Half a hole does as well on the oxides, but gives no separate first peak in the hydroxide. The heights weren't checked, and we found no measured spectrum of a film like these or of a defect.", "series": "O K edges: oxygen vacancies in amorphous Ga–Zn oxide (Ga:Zn = 2:1)", "cell": {"name": "cell 4, site 103", "atoms_with_no_defect": "Ga48 Zn24 O96", "side_Å": 12.8, "film's_density_g/cm³": 5.08}, "charge": "+2", "metals_about_the_vacant_site_in_the_perfect_film": "Ga2Zn", "atoms_within_4_Å_of_the_defect_or_described_below,_by_their_numbers_in_this_cell,_xyz_in_Å": "the vacant site: 0.00 0.00 0.00; Zn 49: 1.14 -1.34 -0.08; O 93: 0.29 -0.45 -1.74; O 138: -1.04 -0.61 1.53; Ga 11: -0.39 1.21 1.71; O 134: 0.49 2.45 0.67; Ga 40: -1.33 0.23 -2.25; O 163: 2.57 -0.26 0.61; Zn 62: -2.66 -1.27 0.55; O 155: -2.50 -0.91 -1.44; O 152: 0.99 0.70 2.83; O 92: -1.68 1.98 -1.81; O 124: 0.90 -2.75 1.41; Ga 6: -0.26 -1.94 2.63; Zn 53: -0.18 3.09 -1.10; O 115: 2.28 -2.14 -1.51; Ga 31: 1.69 -1.05 -2.86; Ga 17: 2.77 0.57 2.21; Zn 70: 3.52 0.37 -0.88; O 81: -3.27 1.49 0.76; O 94: -1.52 2.21 2.80; O 118: 2.85 0.37 -2.70", "O": "atom 138", "is": "the most changed O within 4 Å", "neighbours_(and_how_many_O_each_metal_has)": "Ga at 1.90 Å (4 O), Ga at 1.94 Å (4 O), Zn at 2.00 Å (4 O)", "from_the_defect_Å": 1.95, "in_the_perfect_film": "Ga at 1.83 Å (4 O), Zn at 1.96 Å (4 O), Zn at 2.00 Å (4 O)", "moved_from_there_Å": 0.79, "initial-state_shift_in_r²SCAN_eV": 1.04, "of_which_the_change_from_the_perfect_film_eV": 0.86, "absorption_in_the_perfect_film": {"cross-section_in_Mb_at_every_0.5_eV_from_528_eV": {"r²SCAN, whole hole": "0.00 0.00 0.00 0.00 0.00 0.00 0.02 0.07 0.14 0.27 0.55 0.89 1.13 1.26 1.19 1.09 0.94 0.77 0.72 0.71 0.76 0.84 0.80 0.67 0.55 0.45 0.41 0.36 0.29 0.28 0.29 0.27 0.22 0.23 0.27 0.30 0.31 0.31 0.33 0.37 0.38", "r²SCAN, half a hole": "0.00 0.00 0.00 0.00 0.00 0.01 0.03 0.08 0.15 0.28 0.46 0.66 0.89 1.08 1.23 1.26 1.13 1.01 0.94 0.93 1.02 1.11 1.04 0.92 0.77 0.67 0.59 0.45 0.40 0.39 0.35 0.28 0.26 0.30 0.33 0.34 0.34 0.36 0.40 0.41 0.39", "LAK, whole hole": "0.00 0.00 0.00 0.00 0.00 0.00 0.03 0.08 0.15 0.30 0.59 0.90 1.14 1.23 1.12 1.02 0.87 0.74 0.71 0.71 0.74 0.79 0.76 0.64 0.52 0.43 0.40 0.35 0.28 0.28 0.29 0.26 0.22 0.23 0.26 0.30 0.30 0.30 0.32 0.35 0.36"}, "peaks_in_eV_(and_Mb)": {"r²SCAN, whole hole": "534.5 (1.26), 538.6 (0.84)", "r²SCAN, half a hole": "535.3 (1.28), 538.5 (1.11)", "LAK, whole hole": "534.4 (1.23), 538.6 (0.79)"}, "edge_eV": {"r²SCAN, whole hole": 532.45, "r²SCAN, half a hole": 532.4, "LAK, whole hole": 532.39}, "mean_energy_eV": {"r²SCAN, whole hole": 538.21, "r²SCAN, half a hole": 538.57, "LAK, whole hole": 538.17}}, "absorption_with_the_defect": {"cross-section_in_Mb_at_every_0.5_eV_from_528_eV": {"r²SCAN, whole hole": "0.00 0.00 0.00 0.00 0.00 0.00 0.00 0.02 0.07 0.26 0.83 1.34 1.50 1.38 1.15 0.88 0.72 0.69 0.67 0.67 0.66 0.54 0.39 0.35 0.36 0.36 0.35 0.35 0.39 0.42 0.42 0.42 0.42 0.40 0.38 0.38 0.40 0.43 0.44 0.45 0.46", "r²SCAN, half a hole": "0.00 0.00 0.00 0.00 0.00 0.00 0.01 0.03 0.09 0.26 0.52 0.93 1.36 1.58 1.44 1.20 1.03 0.93 0.86 0.90 0.89 0.68 0.52 0.49 0.49 0.45 0.42 0.46 0.51 0.50 0.50 0.50 0.48 0.44 0.42 0.43 0.46 0.47 0.49 0.50 0.51", "LAK, whole hole": "0.00 0.00 0.00 0.00 0.00 0.00 0.00 0.03 0.08 0.35 0.96 1.38 1.45 1.31 1.08 0.83 0.69 0.66 0.64 0.63 0.62 0.51 0.36 0.32 0.33 0.35 0.34 0.34 0.38 0.42 0.42 0.41 0.41 0.40 0.38 0.37 0.39 0.41 0.42 0.44 0.45"}, "peaks_in_eV_(and_Mb)": {"r²SCAN, whole hole": "534.0 (1.50), 542.6 (0.42)", "r²SCAN, half a hole": "534.5 (1.58), 537.7 (0.92), 542.1 (0.51)", "LAK, whole hole": "533.8 (1.46), 542.7 (0.43)"}, "edge_eV": {"r²SCAN, whole hole": 532.48, "r²SCAN, half a hole": 532.48, "LAK, whole hole": 532.39}, "mean_energy_eV": {"r²SCAN, whole hole": 538.47, "r²SCAN, half a hole": 538.72, "LAK, whole hole": 538.41}}, "change_from_the_perfect_film_eV": {"edge": {"r²SCAN, whole hole": 0.03, "r²SCAN, half a hole": 0.09, "LAK, whole hole": 0.0}, "mean energy": {"r²SCAN, whole hole": 0.26, "r²SCAN, half a hole": 0.15, "LAK, whole hole": 0.24}}, "run_times": ["r²SCAN ground state, with core levels and field gradients, in VASP, 2 runs (167 to 168 atoms): 504 to 762 s each on 16 vCPUs (AMD EPYC, Intel Xeon).", "r²SCAN single point with a core hole, and its absorption at that density, in VASP, 2 runs (167 to 168 atoms): 1,601 to 2,559 s each on 16 vCPUs (AMD EPYC, Intel Xeon).", "r²SCAN single point with half a core hole, and its absorption at that density, in VASP, 2 runs (167 to 168 atoms): 1,727 to 1,895 s each on 16 vCPUs (AMD EPYC, Intel Xeon).", "LAK single point with a core hole, and its absorption at that density, in VASP, 2 runs (167 to 168 atoms): 2,367 to 3,061 s each on 16 vCPUs (AMD EPYC).", "LAK ground state, with core levels and field gradients, in VASP, 2 runs (167 to 168 atoms): 626 to 768 s each on 16 vCPUs (AMD EPYC)."]}